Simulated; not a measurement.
{"formula": "YbF3", "space_group": "Pnma", "property": "Bader charges", "method": {"name": "r²SCAN, with Bader's analysis of the density", "program": "our DFT code", "known_error": "In our tests on over 100 crystals, our DFT code's and VASP's mean charges of an element differed by 0.01 e in the median, and by about 0.3 e at most, in perchlorates, where our DFT code's match a calculation with all the electrons."}, "notes": ["A Bader charge is not an oxidation state: in a salt it's usually smaller, and in an alloy it also counts how the atoms share the space.", "Our own script averages the atoms' charges, and gives any maximum of the density on a bond between two like atoms of a non-metal or metalloid to those atoms.", "The values leave out spin–orbit coupling.", "The remaining notes are on the crystal's structure and ground state.", "r²SCAN binds trivalent Yb too weakly, by about 0.6 eV for each Yb atom beyond its usual error, and divalent YbCl₂ by 0.4, in our tests against measurement. It also puts Yb's filled 4f levels too high, which narrows the gap of a compound of divalent Yb or closes it.", "Beside the open 4f shell of trivalent Ce, Eu or Yb, the gap in r²SCAN usually opens at the 4f levels, and was 4 to 8 times too narrow in our tests on five oxides.", "With spin–orbit coupling a gap in r²SCAN is usually too narrow, so it needn't be nearer the real one than the gap without.", "r²SCAN can choose the wrong magnetic order, or give one to a crystal that really has none."], "values": {"mean_charges_e": {"Yb": 2.38, "F": -0.79}, "mean_basin_volumes_Å3": {"Yb": 11.3, "F": 12.0}}, "structure": {"cell": {"a": 6.062, "b": 6.785, "c": 4.598}, "sites": [["Yb", "4c", 0.1337, 0.25, 0.0445], ["F", "4c", 0.4697, 0.25, 0.8806], ["F", "8d", 0.1639, 0.5632, 0.8544]], "relaxed_in": "r²SCAN", "starting_structure": "a measured one from the Crystallography Open Database"}, "ground_state": {"method": "r²SCAN", "program": "our DFT code", "energy_above_hull_meV_per_atom": 0, "magnetic_order": "ferromagnetic"}, "run_times": {"this_property": ["Our DFT code, r²SCAN single point with Bader charges (16 atoms, 192 k-points, spin-polarised): 2.1 min on 16 vCPUs (AMD EPYC)."]}}